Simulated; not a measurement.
{"material": "amorphous Ge₂Sc₂O₇ on Si", "family": "amorphous insulators on silicon, germanium and other cubic channels", "design": {"channel": "Si", "host": "Sc", "guest": "Ge", "share": 0.5, "nitrogen": 0}, "what": "one periodic stack of amorphous Ge₂Sc₂O₇ and Si(001), with two interfaces", "formula": "Sc22Ge22O93Si88", "method": "A stack is periodic, with two abrupt interfaces on Si(001), and has no native oxide, interlayer, hydrogen or fixed charge. The insulator has just enough extra anions to take the electrons of the faces' cut bonds. The insulator was melted and quenched between the faces by the learned potential PET-MAD, with every mass set to 25 u, under restraints that keep the channel whole, its back bonds free of anions, the anions apart and the film unpolarised. Then r²SCAN relaxed it for up to about eight steps at one k-point, with the channel's inner planes held, and lined up the two sides by the potentials at their atoms. The insulator's edges are medians over 6 cells of the glass alone, which PET-MAD quenched and r²SCAN relaxed. They are from PBE0 with 1/ε∞ of exact exchange, in one snapshot of PET-MAD's zero-point and 300 K vibrations. The channel's edges are HSE06's at r²SCAN's lattice, with the valence edge raised as spin–orbit coupling raises r²SCAN's. The code is our DFT code, but for the channel's lattice and spin–orbit shift and the glass's ε∞, which are VASP's.", "check_against_measurements": {"summary": "This method failed its check, against internal photoemission from one group on 12 channels and photoemission from seven groups on silicon. Between channels, a change in the insulator's conduction edge over the channel's valence edge was 0.68 eV off (root mean square), where 0.5 was allowed and predicting no change gives 0.70. A change of insulator was 0.69 eV off for electrons, against 0.64, and 0.87 for holes, against 0.92. Without silica, both were about twice as far off as predicting no change. Against internal photoemission, the conduction edges of insulators other than silica lay 0.5 eV too low on silicon, on average, and 0.5 eV too high on germanium. Barriers for holes were 0.7 eV too high on average, and Al₂O₃'s and HfO₂'s on silicon 0.9 to 2.3 eV too high. Nine of the alloy channels weren't compared, SiGe among them. The channel's gap, which the barrier for electrons subtracts, is unchecked, as are the density, the permittivity and the bonds.", "properties": {}}, "caveats": ["The potential feels no long-range field, and it sets where the ions near the interface end up, and so the interface's dipole. Melting eight pairs again in r²SCAN moved their mean barriers by up to 0.7 eV, and the standard errors leave that out.", "A stack has a gap if r²SCAN gives it over 0.3 eV at its one k-point. The others are averaged in, and the mean is unsound if they are the majority.", "By our own rule, a cell is partly crystallised if its cations' strongest Bragg peak is over half a perfect crystal's. Glassy ones have 0.15 to 0.4 of it, and some lie between.", "The hybrid's gaps of these glasses can miss those of real films by about 2 eV either way. Silica's is 9.9 eV against a measured 8.9 (Afanas'ev and Stesmans, 2000)."], "against_photoemission": "This very pair wasn't compared. In the check's LaScO₃ on Si, the insulator's conduction edge over the channel's valence edge is 0.18 eV below one group's measured value, and the barrier for holes is within 0.1 eV of what follows from that group's gap of the insulator. In the check's Sc₂O₃ on Si, the insulator's conduction edge over the channel's valence edge is 0.33 eV below one group's measured value, and the barrier for holes is 0.51 eV above what follows from that group's gap of the insulator. This design may miss by another amount.", "this_stack": {"electron_barrier_ev": 1.44, "hole_barrier_ev": 3.435, "r2scan_gap_at_one_k_point_ev": 0.38}, "mean_of_all_stacks": {"electron_barrier_ev": 1.202, "hole_barrier_ev": 3.672, "percent_with_a_gap": 60.0}, "partly_crystallised": false, "strongest_bragg_peak_of_the_cations": 0.245, "mean_atom_of_the_channel_faces": {"bonds_to_insulator_anions": 2.0, "bonds_to_insulator_cations": 0.0, "bonds_along_the_face": 0.0, "share_with_under_four_bonds": 0.0}, "largest_force_left_ev_angstrom": 0.322, "quench_ps": 13.8, "structure_from_learned_potential": {"lattice_angstrom": [[10.88, 0.0, 0.0], [0.0, 10.88, 0.0], [0.0, 0.0, 32.642]], "sites_fractional": [["Si", 0.9875, 0.9745, 0.4196], ["Si", 0.2745, 0.2986, 0.4133], ["Si", 0.9759, 0.4821, 0.4141], ["Si", 0.2902, 0.7456, 0.4261], ["Si", 0.4802, 0.9765, 0.4235], ["Si", 0.7713, 0.2715, 0.4171], ["Si", 0.4977, 0.495, 0.4117], ["Si", 0.7671, 0.7791, 0.4208], ["Si", 0.1221, 0.3831, 0.3713], ["Si", 0.3724, 0.1236, 0.3805], ["Si", 0.1336, 0.8602, 0.3814], ["Si", 0.3812, 0.6304, 0.3723], ["Si", 0.6342, 0.3754, 0.3728], ["Si", 0.8806, 0.1224, 0.3774], ["Si", 0.6231, 0.8806, 0.3771], ["Si", 0.869, 0.6317, 0.3765], ["Si", 0.0005, 0.247, 0.3333], ["Si", 0.2478, 0.998, 0.337], ["Si", 0.0033, 0.7495, 0.3354], ["Si", 0.2521, 0.5062, 0.3321], ["Si", 0.4993, 0.2464, 0.3353], ["Si", 0.7505, 0.0028, 0.3348], ["Si", 0.5059, 0.7559, 0.3329], ["Si", 0.7525, 0.505, 0.3326], ["Si", 0.125, 0.125, 0.2916], ["Si", 0.375, 0.375, 0.2916], ["Si", 0.125, 0.625, 0.2916], ["Si", 0.375, 0.875, 0.2916], ["Si", 0.625, 0.125, 0.2916], ["Si", 0.875, 0.375, 0.2916], ["Si", 0.625, 0.625, 0.2916], ["Si", 0.875, 0.875, 0.2916], ["Si", 0.0, 0.0, 0.25], ["Si", 0.25, 0.25, 0.25], ["Si", 0.0, 0.5, 0.25], ["Si", 0.25, 0.75, 0.25], ["Si", 0.5, 0.0, 0.25], ["Si", 0.75, 0.25, 0.25], ["Si", 0.5, 0.5, 0.25], ["Si", 0.75, 0.75, 0.25], ["Si", 0.125, 0.375, 0.2083], ["Si", 0.375, 0.125, 0.2083], ["Si", 0.125, 0.875, 0.2083], ["Si", 0.375, 0.625, 0.2083], ["Si", 0.625, 0.375, 0.2083], ["Si", 0.875, 0.125, 0.2083], ["Si", 0.625, 0.875, 0.2083], ["Si", 0.875, 0.625, 0.2083], ["Si", 0.0, 0.25, 0.1666], ["Si", 0.25, 0.0, 0.1666], ["Si", 0.0, 0.75, 0.1666], ["Si", 0.25, 0.5, 0.1666], ["Si", 0.5, 0.25, 0.1666], ["Si", 0.75, 0.0, 0.1666], ["Si", 0.5, 0.75, 0.1666], ["Si", 0.75, 0.5, 0.1666], ["Si", 0.125, 0.125, 0.125], ["Si", 0.375, 0.375, 0.125], ["Si", 0.125, 0.625, 0.125], ["Si", 0.375, 0.875, 0.125], ["Si", 0.625, 0.125, 0.125], ["Si", 0.875, 0.375, 0.125], ["Si", 0.625, 0.625, 0.125], ["Si", 0.875, 0.875, 0.125], ["Si", 0.0031, 0.9979, 0.0808], ["Si", 0.2491, 0.2506, 0.0807], ["Si", 0.0008, 0.4993, 0.0808], ["Si", 0.2489, 0.7512, 0.0829], ["Si", 0.5029, 0.997, 0.083], ["Si", 0.7571, 0.2447, 0.0848], ["Si", 0.4984, 0.5007, 0.0833], ["Si", 0.7531, 0.748, 0.0812], ["Si", 0.1304, 0.3797, 0.0363], ["Si", 0.3734, 0.1166, 0.0409], ["Si", 0.1252, 0.8689, 0.0377], ["Si", 0.3763, 0.6288, 0.0415], ["Si", 0.6286, 0.3692, 0.0464], ["Si", 0.8815, 0.129, 0.0395], ["Si", 0.6303, 0.8752, 0.0397], ["Si", 0.8733, 0.6217, 0.0369], ["Si", 0.9779, 0.2799, 0.9957], ["Si", 0.2755, 0.9713, 0.9964], ["Si", 0.0213, 0.723, 0.9933], ["Si", 0.2425, 0.5275, 0.9953], ["Si", 0.5283, 0.2232, 0.0064], ["Si", 0.7419, 0.0178, 0.9982], ["Si", 0.4864, 0.7665, 0.9986], ["Si", 0.7539, 0.4714, 0.9993], ["O", 0.8078, 0.6881, 0.5662], ["O", 0.052, 0.7056, 0.7895], ["O", 0.0989, 0.6996, 0.6282], ["Ge", 0.1965, 0.9157, 0.7221], ["Sc", 0.1166, 0.8631, 0.819], ["O", 0.9759, 0.2812, 0.8619], ["O", 0.4671, 0.1739, 0.6761], ["O", 0.6568, 0.8949, 0.5772], ["O", 0.7943, 0.5849, 0.8729], ["O", 0.6733, 0.4991, 0.9577], ["O", 0.0491, 0.0314, 0.4609], ["Ge", 0.3053, 0.2537, 0.5043], ["O", 0.7113, 0.7333, 0.4631], ["O", 0.456, 0.2923, 0.5045], ["Sc", 0.5994, 0.1696, 0.5042], ["Sc", 0.9495, 0.7202, 0.6667], ["Sc", 0.956, 0.4246, 0.661], ["O", 0.9825, 0.1254, 0.6102], ["Sc", 0.3061, 0.7448, 0.5322], ["O", 0.2694, 0.6634, 0.4681], ["O", 0.6827, 0.579, 0.7979], ["O", 0.7463, 0.2096, 0.5421], ["O", 0.8042, 0.3636, 0.6902], ["O", 0.5576, 0.8862, 0.8231], ["Sc", 0.6575, 0.216, 0.7874], ["Sc", 0.3322, 0.2972, 0.6679], ["Ge", 0.1554, 0.5837, 0.5944], ["O", 0.5546, 0.0309, 0.8947], ["O", 0.8487, 0.8621, 0.633], ["O", 0.3801, 0.8679, 0.5829], ["Sc", 0.4047, 0.976, 0.8056], ["Sc", 0.0793, 0.1179, 0.6648], ["O", 0.3792, 0.8654, 0.4342], ["O", 0.6137, 0.6371, 0.6232], ["Sc", 0.6305, 0.3173, 0.6744], ["Sc", 0.6714, 0.8576, 0.7556], ["O", 0.8013, 0.9781, 0.9557], ["Sc", 0.8728, 0.2243, 0.7201], ["O", 0.7424, 0.034, 0.7741], ["O", 0.5621, 0.7194, 0.7419], ["O", 0.6293, 0.1205, 0.9862], ["Ge", 0.7722, 0.2918, 0.5854], ["O", 0.7826, 0.2171, 0.9146], ["O", 0.4709, 0.411, 0.6468], ["Sc", 0.8994, 0.8921, 0.9101], ["O", 0.9839, 0.5799, 0.7069], ["O", 0.2851, 0.1003, 0.4881], ["Sc", 0.2, 0.0515, 0.8955], ["O", 0.7052, 0.4426, 0.5773], ["O", 0.3259, 0.4877, 0.9565], ["O", 0.2663, 0.8682, 0.7697], ["O", 0.0719, 0.8095, 0.7127], ["O", 0.2075, 0.2156, 0.6328], ["O", 0.2294, 0.6106, 0.7329], ["O", 0.7051, 0.229, 0.4568], ["Ge", 0.0405, 0.997, 0.5851], ["O", 0.6049, 0.5111, 0.7022], ["O", 0.3995, 0.6634, 0.6687], ["O", 0.1866, 0.8681, 0.516], ["Ge", 0.8039, 0.843, 0.5796], ["Ge", 0.1559, 0.015, 0.501], ["O", 0.8616, 0.5796, 0.6385], ["Sc", 0.675, 0.6557, 0.9201], ["O", 0.1295, 0.4448, 0.6195], ["Ge", 0.0834, 0.6592, 0.7396], ["O", 0.8792, 0.3738, 0.4255], ["O", 0.6941, 0.234, 0.628], ["O", 0.3112, 0.8621, 0.689], ["Ge", 0.3932, 0.3973, 0.7687], ["O", 0.7224, 0.3529, 0.838], ["Ge", 0.4014, 0.2549, 0.8499], ["O", 0.1306, 0.6223, 0.9824], ["O", 0.0377, 0.5303, 0.4554], ["O", 0.5097, 0.3121, 0.8852], ["O", 0.9325, 0.9102, 0.5569], ["O", 0.9219, 0.3471, 0.6006], ["O", 0.1384, 0.9416, 0.6235], ["O", 0.5506, 0.0351, 0.4602], ["Ge", 0.5109, 0.9079, 0.5529], ["O", 0.4853, 0.7829, 0.517], ["O", 0.719, 0.8167, 0.8946], ["O", 0.5412, 0.7078, 0.9572], ["Ge", 0.8534, 0.9662, 0.8067], ["Sc", 0.9018, 0.67, 0.827], ["Ge", 0.585, 0.5576, 0.7548], ["Sc", 0.0965, 0.2757, 0.5869], ["O", 0.4244, 0.5584, 0.7671], ["O", 0.5597, 0.5526, 0.8819], ["O", 0.8781, 0.8771, 0.4308], ["O", 0.2041, 0.3373, 0.5367], ["O", 0.2815, 0.1973, 0.8774], ["O", 0.0245, 0.2762, 0.6912], ["Sc", 0.6116, 0.1808, 0.9211], ["Sc", 0.4842, 0.4468, 0.9317], ["O", 0.3914, 0.3902, 0.4164], ["O", 0.5042, 0.0587, 0.5416], ["O", 0.008, 0.0506, 0.8977], ["O", 0.8931, 0.063, 0.6885], ["O", 0.5331, 0.5648, 0.4528], ["Sc", 0.3727, 0.7174, 0.7273], ["Ge", 0.615, 0.637, 0.4974], ["O", 0.8105, 0.8169, 0.7108], ["O", 0.5594, 0.3749, 0.7703], ["O", 0.6576, 0.1917, 0.724], ["O", 0.1298, 0.5931, 0.5409], ["Ge", 0.6432, 0.9312, 0.8663], ["Ge", 0.8888, 0.3519, 0.8237], ["Sc", 0.2792, 0.8034, 0.6292], ["O", 0.8489, 0.2548, 0.7823], ["O", 0.8667, 0.3787, 0.9876], ["Ge", 0.6758, 0.5072, 0.8469], ["O", 0.9398, 0.4929, 0.8097], ["O", 0.9876, 0.8043, 0.8604], ["O", 0.3024, 0.6511, 0.5891], ["Ge", 0.5486, 0.0761, 0.7074], ["O", 0.7881, 0.0091, 0.8552], ["O", 0.1648, 0.0661, 0.7164], ["Ge", 0.9367, 0.1957, 0.9061], ["Sc", 0.1719, 0.502, 0.4913], ["O", 0.4818, 0.1541, 0.8152], ["O", 0.0233, 0.241, 0.9497], ["O", 0.2207, 0.3213, 0.4603], ["Ge", 0.5156, 0.5633, 0.6573], ["O", 0.2307, 0.0213, 0.9531], ["O", 0.1065, 0.0922, 0.546], ["O", 0.2615, 0.9484, 0.8475], ["O", 0.382, 0.8688, 0.9871], ["O", 0.3368, 0.3677, 0.8176], ["Ge", 0.7955, 0.9425, 0.6778], ["O", 0.8028, 0.8112, 0.7986], ["O", 0.3224, 0.3381, 0.7268], ["O", 0.6356, 0.9632, 0.6817], ["Ge", 0.7484, 0.5776, 0.6], ["O", 0.4973, 0.987, 0.7483], ["O", 0.9616, 0.7747, 0.9518], ["O", 0.4998, 0.2865, 0.9621], ["O", 0.0063, 0.9927, 0.7977]]}, "structure_after_r2scan": {"lattice_angstrom": [[10.88, 0.0, 0.0], [0.0, 10.88, 0.0], [0.0, 0.0, 32.642]], "sites_fractional": [["Si", 0.9837, 0.976, 0.4201], ["Si", 0.2741, 0.2952, 0.4137], ["Si", 0.9767, 0.4801, 0.4158], ["Si", 0.2909, 0.7452, 0.426], ["Si", 0.4804, 0.9765, 0.425], ["Si", 0.7678, 0.274, 0.4194], ["Si", 0.4963, 0.4915, 0.4116], ["Si", 0.7674, 0.7772, 0.4196], ["Si", 0.1209, 0.3813, 0.3719], ["Si", 0.3723, 0.1222, 0.3808], ["Si", 0.1329, 0.8621, 0.3815], ["Si", 0.3805, 0.6297, 0.3721], ["Si", 0.6327, 0.3735, 0.3725], ["Si", 0.8774, 0.1248, 0.378], ["Si", 0.6226, 0.8815, 0.3773], ["Si", 0.871, 0.6297, 0.3768], ["Si", 0.9989, 0.2467, 0.3339], ["Si", 0.2484, 0.9975, 0.3372], ["Si", 0.0035, 0.7495, 0.3359], ["Si", 0.2509, 0.5047, 0.3327], ["Si", 0.4983, 0.2455, 0.3356], ["Si", 0.7503, 0.003, 0.3353], ["Si", 0.5059, 0.7558, 0.3334], ["Si", 0.7523, 0.5039, 0.3332], ["Si", 0.125, 0.125, 0.2916], ["Si", 0.375, 0.375, 0.2916], ["Si", 0.125, 0.625, 0.2916], ["Si", 0.375, 0.875, 0.2916], ["Si", 0.625, 0.125, 0.2916], ["Si", 0.875, 0.375, 0.2916], ["Si", 0.625, 0.625, 0.2916], ["Si", 0.875, 0.875, 0.2916], ["Si", 0.0, 0.0, 0.25], ["Si", 0.25, 0.25, 0.25], ["Si", 0.0, 0.5, 0.25], ["Si", 0.25, 0.75, 0.25], ["Si", 0.5, 0.0, 0.25], ["Si", 0.75, 0.25, 0.25], ["Si", 0.5, 0.5, 0.25], ["Si", 0.75, 0.75, 0.25], ["Si", 0.125, 0.375, 0.2083], ["Si", 0.375, 0.125, 0.2083], ["Si", 0.125, 0.875, 0.2083], ["Si", 0.375, 0.625, 0.2083], ["Si", 0.625, 0.375, 0.2083], ["Si", 0.875, 0.125, 0.2083], ["Si", 0.625, 0.875, 0.2083], ["Si", 0.875, 0.625, 0.2083], ["Si", 0.0, 0.25, 0.1666], ["Si", 0.25, 0.0, 0.1666], ["Si", 0.0, 0.75, 0.1666], ["Si", 0.25, 0.5, 0.1666], ["Si", 0.5, 0.25, 0.1666], ["Si", 0.75, 0.0, 0.1666], ["Si", 0.5, 0.75, 0.1666], ["Si", 0.75, 0.5, 0.1666], ["Si", 0.125, 0.125, 0.125], ["Si", 0.375, 0.375, 0.125], ["Si", 0.125, 0.625, 0.125], ["Si", 0.375, 0.875, 0.125], ["Si", 0.625, 0.125, 0.125], ["Si", 0.875, 0.375, 0.125], ["Si", 0.625, 0.625, 0.125], ["Si", 0.875, 0.875, 0.125], ["Si", 0.0013, 0.9991, 0.0813], ["Si", 0.2482, 0.2502, 0.0814], ["Si", 0.9987, 0.4992, 0.0816], ["Si", 0.246, 0.7528, 0.0836], ["Si", 0.5017, 0.9966, 0.0827], ["Si", 0.7556, 0.2459, 0.0856], ["Si", 0.4965, 0.5019, 0.0841], ["Si", 0.7497, 0.7502, 0.0816], ["Si", 0.1254, 0.3764, 0.0376], ["Si", 0.3698, 0.1163, 0.041], ["Si", 0.1212, 0.87, 0.0382], ["Si", 0.3688, 0.6256, 0.043], ["Si", 0.6266, 0.3712, 0.0478], ["Si", 0.8765, 0.128, 0.0403], ["Si", 0.624, 0.8713, 0.0381], ["Si", 0.8692, 0.6223, 0.0387], ["Si", 0.9728, 0.2782, 0.9975], ["Si", 0.2724, 0.969, 0.9975], ["Si", 0.0128, 0.7247, 0.9958], ["Si", 0.2299, 0.5276, 0.998], ["Si", 0.5235, 0.2279, 0.0086], ["Si", 0.733, 0.0224, 0.9997], ["Si", 0.4742, 0.7581, 0.9991], ["Si", 0.7533, 0.4717, 0.0014], ["O", 0.7694, 0.7161, 0.564], ["O", 0.0209, 0.7157, 0.787], ["O", 0.1199, 0.6697, 0.6272], ["Ge", 0.1669, 0.924, 0.7224], ["Sc", 0.0962, 0.8658, 0.8201], ["O", 0.9569, 0.2862, 0.8642], ["O", 0.4484, 0.1961, 0.6819], ["O", 0.6069, 0.9053, 0.5889], ["O", 0.7717, 0.5897, 0.873], ["O", 0.6759, 0.5019, 0.9595], ["O", 0.0369, 0.0349, 0.4622], ["Ge", 0.2976, 0.2391, 0.5055], ["O", 0.711, 0.7318, 0.4621], ["O", 0.445, 0.2896, 0.503], ["Sc", 0.593, 0.1739, 0.5067], ["Sc", 0.9685, 0.7347, 0.6526], ["Sc", 0.9057, 0.434, 0.6657], ["O", 0.9637, 0.1315, 0.6121], ["Sc", 0.2951, 0.7436, 0.5316], ["O", 0.2727, 0.6592, 0.4671], ["O", 0.6483, 0.5799, 0.7992], ["O", 0.7298, 0.2106, 0.5499], ["O", 0.7761, 0.3798, 0.704], ["O", 0.5332, 0.8949, 0.8293], ["Sc", 0.633, 0.2196, 0.7892], ["Sc", 0.3015, 0.3117, 0.6661], ["Ge", 0.195, 0.5612, 0.5949], ["O", 0.5385, 0.0414, 0.8996], ["O", 0.8128, 0.8589, 0.6387], ["O", 0.338, 0.8886, 0.5823], ["Sc", 0.3822, 0.985, 0.8081], ["Sc", 0.044, 0.1263, 0.6688], ["O", 0.3823, 0.8624, 0.4343], ["O", 0.5988, 0.6274, 0.62], ["Sc", 0.6033, 0.338, 0.6825], ["Sc", 0.6349, 0.864, 0.7686], ["O", 0.7962, 0.9857, 0.9574], ["Sc", 0.8483, 0.2276, 0.725], ["O", 0.7096, 0.0421, 0.7853], ["O", 0.525, 0.7308, 0.7489], ["O", 0.6217, 0.1256, 0.9873], ["Ge", 0.7722, 0.3191, 0.5848], ["O", 0.7701, 0.2227, 0.9172], ["O", 0.4453, 0.4268, 0.6515], ["Sc", 0.8861, 0.8949, 0.9131], ["O", 0.9586, 0.5986, 0.7002], ["O", 0.2724, 0.0854, 0.4916], ["Sc", 0.186, 0.0556, 0.8979], ["O", 0.7289, 0.4651, 0.5628], ["O", 0.3059, 0.4844, 0.958], ["O", 0.24, 0.8751, 0.7695], ["O", 0.0398, 0.8225, 0.7098], ["O", 0.1877, 0.197, 0.6371], ["O", 0.1981, 0.629, 0.7301], ["O", 0.7014, 0.2359, 0.4599], ["Ge", 0.0022, 0.9958, 0.5872], ["O", 0.5865, 0.5349, 0.7029], ["O", 0.3912, 0.6878, 0.6694], ["O", 0.1617, 0.8528, 0.5132], ["Ge", 0.7563, 0.8617, 0.5857], ["Ge", 0.1387, 0.0044, 0.5032], ["O", 0.8553, 0.5944, 0.6315], ["Sc", 0.6648, 0.6543, 0.9231], ["O", 0.1826, 0.4219, 0.6196], ["Ge", 0.0497, 0.6728, 0.7365], ["O", 0.876, 0.3757, 0.4273], ["O", 0.6924, 0.32, 0.6316], ["O", 0.2811, 0.8744, 0.6887], ["Ge", 0.3628, 0.3976, 0.7665], ["O", 0.6981, 0.3575, 0.8393], ["Ge", 0.3803, 0.2649, 0.8519], ["O", 0.1219, 0.625, 0.9843], ["O", 0.0405, 0.5269, 0.4572], ["O", 0.4878, 0.321, 0.8876], ["O", 0.8751, 0.9377, 0.5604], ["O", 0.9257, 0.3605, 0.6027], ["O", 0.076, 0.905, 0.6245], ["O", 0.5466, 0.0354, 0.4627], ["Ge", 0.4772, 0.9244, 0.5558], ["O", 0.466, 0.8006, 0.5205], ["O", 0.6957, 0.8214, 0.9017], ["O", 0.5137, 0.6811, 0.9583], ["Ge", 0.8302, 0.9717, 0.8128], ["Sc", 0.8854, 0.6728, 0.8295], ["Ge", 0.5523, 0.5674, 0.7557], ["Sc", 0.0934, 0.2688, 0.5897], ["O", 0.3906, 0.5592, 0.7646], ["O", 0.5414, 0.5582, 0.8851], ["O", 0.8743, 0.8784, 0.4301], ["O", 0.1957, 0.3207, 0.5374], ["O", 0.2607, 0.2034, 0.8788], ["O", 0.9901, 0.2866, 0.6909], ["Sc", 0.5971, 0.1947, 0.9231], ["Sc", 0.4686, 0.4614, 0.9363], ["O", 0.3862, 0.3926, 0.4179], ["O", 0.4844, 0.0749, 0.5441], ["O", 0.9948, 0.0528, 0.8993], ["O", 0.8638, 0.068, 0.6905], ["O", 0.5396, 0.5576, 0.4526], ["Sc", 0.3446, 0.7311, 0.7287], ["Ge", 0.6167, 0.6364, 0.4954], ["O", 0.7549, 0.8479, 0.7232], ["O", 0.5294, 0.3742, 0.7645], ["O", 0.6456, 0.1887, 0.7264], ["O", 0.1607, 0.5778, 0.542], ["Ge", 0.6242, 0.9366, 0.8726], ["Ge", 0.8665, 0.3548, 0.8266], ["Sc", 0.269, 0.801, 0.6297], ["O", 0.8286, 0.2529, 0.7865], ["O", 0.8659, 0.3804, 0.989], ["Ge", 0.6503, 0.5114, 0.8485], ["O", 0.9172, 0.4951, 0.8114], ["O", 0.9767, 0.8016, 0.8627], ["O", 0.3278, 0.6521, 0.5899], ["Ge", 0.5293, 0.0826, 0.7074], ["O", 0.7745, 0.0068, 0.8631], ["O", 0.1281, 0.0735, 0.7204], ["Ge", 0.9233, 0.1978, 0.9083], ["Sc", 0.181, 0.493, 0.4896], ["O", 0.4595, 0.1596, 0.8182], ["O", 0.0157, 0.2398, 0.951], ["O", 0.2172, 0.3083, 0.4604], ["Ge", 0.4973, 0.5776, 0.6572], ["O", 0.2231, 0.0206, 0.9546], ["O", 0.089, 0.0753, 0.5492], ["O", 0.2414, 0.9548, 0.8479], ["O", 0.3768, 0.8657, 0.9861], ["O", 0.3177, 0.3722, 0.8172], ["Ge", 0.761, 0.9472, 0.6827], ["O", 0.7774, 0.8164, 0.8077], ["O", 0.2795, 0.3454, 0.726], ["O", 0.6092, 0.9935, 0.6717], ["Ge", 0.7371, 0.5891, 0.5952], ["O", 0.4805, 0.9937, 0.7495], ["O", 0.9483, 0.7743, 0.9545], ["O", 0.493, 0.2988, 0.9655], ["O", 0.9817, 0.9952, 0.8017]]}, "definitions": "The barrier for holes is the channel's valence edge less the insulator's, and that for electrons is the insulator's conduction edge less the channel's. By our own rule, the glass's valence edge passes over one filled level for every 20 anions, which in oxides usually puts it 0.2 to 0.7 eV under the highest, and with nitrogen can put it further. Its conduction edge passes over up to as many empty levels that are spread over fewer than ten atoms.", "run_times": ["r²SCAN and HSE06 on the channel's crystal in our DFT code (8 atoms): 26 s on 16 vCPUs (Intel Xeon).", "melt, quench and vibrations of the glass with PET-MAD, 6 runs (110 atoms): 2,510 to 2,590 s each on 4 vCPUs (AMD EPYC).", "r²SCAN relaxation of the glass in our DFT code, 6 runs (110 atoms): 174 to 908 s each on 16 vCPUs (AMD EPYC, Intel Xeon).", "levels of the glass in our DFT code, once with HSE06 and twice with dielectric-dependent PBE0, 6 runs (110 atoms): 329 to 1,428 s each on 16 vCPUs (AMD EPYC).", "melt and quench of the insulator on the channel with PET-MAD, 10 runs (225 atoms): 663 to 1,598 s each on 16 vCPUs (AMD EPYC, Intel Xeon).", "r²SCAN relaxation of the stack in our DFT code, 10 runs (225 atoms): 135 to 292 s each on 16 vCPUs (AMD EPYC, Intel Xeon)."]}